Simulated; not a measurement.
{"formula": "BaCu2Te2", "space_group": "Pnma", "property": "lattice thermal conductivity", "of": {"temperature_K": 600}, "method": {"name": "the phonons' Boltzmann equation with three-phonon, four-phonon and isotope scattering, and wave-like tunnelling between branches, on forces from r²SCAN+rVV10", "program": "The DFT code, phono3py 4.13 and FourPhonon 1.3, with our own scripts for the force constants", "known_error": "In our tests near 300 K, some in PBEsol, crystals that were too anharmonic for this method or had imaginary modes came out at 0.3 to 4 times the measured value."}, "notes": ["The crystal is taken as perfectly ordered, and any mixing of its elements on one kind of site, as in a solid solution, would usually lower the conductivity, and greatly if their masses differ widely.", "An element's sites are numbered in the order in which the structure lists them.", "Wavevectors q are in the reciprocal axes of the conventional cell.", "The values leave out spin–orbit coupling.", "The remaining notes are on the crystal's structure and ground state.", "r²SCAN+rVV10 puts Cu's and Ag's filled d levels too high, so such a compound's gap is typically 0.6 to 1.1 eV too narrow, and can close.", "With spin–orbit coupling a gap in r²SCAN+rVV10 is usually too narrow, so it needn't be nearer the real one than the gap without."], "caution": "Some of these results are doubtful; see the notes after them.", "values": {"conductivity_W_per_m_K": null}, "structure": {"cell": {"a": 10.025, "b": 4.42, "c": 11.434}, "sites": [["Ba", "4c", 0.242, 0.25, 0.1772], ["Cu", "4c", 0.0542, 0.25, 0.887], ["Cu", "4c", 0.0749, 0.25, 0.4558], ["Te", "4c", 0.3401, 0.25, 0.4613], ["Te", "4c", 0.4765, 0.25, 0.8307]], "relaxed_in": "r²SCAN+rVV10", "starting_structure": "a calculated one from the Materials Project"}, "ground_state": {"method": "r²SCAN+rVV10", "program": "dft", "energy_above_hull_meV_per_atom": 16, "magnetic_order": "none"}, "notes_on_the_results": {"notes": ["The conductivity isn't settled, since in displacements as large as thermal motion's at 600 K the cubic forces are 35.8% of the harmonic ones, and we trust force constants of the lattice at rest only up to 30%. The fitted force constants give no imaginary phonon.", "Its phonons' widths are on average 19.9% of their frequencies, counting none as over 100%, where we trust this perturbation theory only up to 8%. Without four-phonon scattering, whose calculated rates are unsure once they are so high, the mean width would be 9.9%. The solution itself came to 0.33 W/(m K), as a mean over directions. That and the figures below may be far off, and count as no values. In our tests, crystals that were too anharmonic mostly came out at 0.4 to 0.9 times their measured conductivities, but CuI at 4 times. The force constants were fitted to the forces in 70 randomly displaced supercells, with Born charges found by perturbation theory with r²SCAN.", "By direction, the solution came to 0.24 W/(m K) along a, 0.37 along b and 0.36 along c.", "The heat capacity is 1.63 MJ/(m³ K). In displacements as large as classical thermal motion's, the cubic forces are 36% of the harmonic ones. The strongest bonds set that figure, which says little of a loosely held atom. Over all the modes, most of which carry little heat, the phonons' widths are on average 19.9% of their frequencies, and would be 9.9% without four-phonon scattering. Four-phonon collisions make 43% of the scattering of those that carry the heat.", "Half of the heat is carried by phonons below 44 cm⁻¹, and nine tenths below 102, in a spectrum that reaches 174. Half is carried by free paths of over 1.0 nm, in modes that hold 1.7% of the heat capacity. Half is carried by phonons that are faster than 1.4 km/s, and half by those that live longer than 0.80 ps. These medians follow whichever modes still carry the heat, so more scattering can raise them.", "By frequency, in steps of 20 cm⁻¹ from zero, the shares of the heat are 18, 28, 23, 13, 8 and 6%, with 4% above 120. By branch, counted from the lowest at each wavevector, the first 6 carry 13, 19, 9, 7, 2 and 2%, and the other 54 together 48%.", "These are the 8 modes with the largest shares of the heat on this mesh of 325 wavevectors, each with its number of equivalent wavevectors, its frequency, speed and lifetime, and their joint share: branch 4 at q = (1/5, 0, 1/5), ×4, 30 cm⁻¹, 2.9 km/s, 3.1 ps, 3.8%; branch 1 at q = (1/5, 1/13, 0), ×4, 15 cm⁻¹, 1.7 km/s, 8.9 ps, 3.4%; branch 2 at q = (0, 0, 1/5), ×2, 11 cm⁻¹, 1.8 km/s, 14 ps, 3.4%; branch 3 at q = (0, 0, 1/5), ×2, 22 cm⁻¹, 3.4 km/s, 3.4 ps, 3.0%; branch 2 at q = (1/5, 0, 1/5), ×4, 16 cm⁻¹, 1.7 km/s, 6.9 ps, 2.9%; branch 3 at q = (0, 1/13, 0), ×2, 21 cm⁻¹, 3.5 km/s, 2.8 ps, 2.6%; branch 2 at q = (1/5, 1/13, 1/5), ×8, 21 cm⁻¹, 1.9 km/s, 2.4 ps, 2.1%; branch 2 at q = (0, 1/13, 1/5), ×4, 17 cm⁻¹, 2.0 km/s, 3.5 ps, 1.8%. The modes nearest Γ also stand for the longer waves that the mesh misses, so their shares, and those of the lowest frequencies, depend on the mesh. The four-phonon rates are sampled at random, so the lifetime and share of a mode that is scattered mostly that way can be far off.", "It would be 40% higher without four-phonon scattering, the same with one isotope of each element, and 1% lower by relaxation times, which treat every collision as resisting the flow. Tunnelling between modes gives 63% of it, or 0.21 W/(m K), which is left out of the shares of the heat above. Our own correction for the longest sound waves, which phono3py's mesh samples poorly, gives 4% of the conductivity. In grains of 100 nm, whose walls scatter every phonon, it is 0.32 W/(m K), or 97% as much. That includes 0.21 W/(m K) of tunnelling, which was calculated again with the walls' scattering added to the modes' widths. Of the heat in those grains, tunnelling aside, half is carried below 47 cm⁻¹ and nine tenths below 103, and the lowest three branches carry 39%. With tunnelling, the conductivity within such a grain is 0.24 W/(m K) along a, 0.37 along b and 0.36 along c. Tunnelling isn't calculated again for the mean values without four-phonon scattering and with one isotope of each element, but is held at 0.21 W/(m K).", "By the fitted force constants, the lowest optical mode at Γ is 23 cm⁻¹, moving the atoms mostly along b, with 46% of its kinetic energy on Te (43% on Te2), 42% on Cu (40% on Cu2) and 12% on Ba; and the lowest mode of the waves that double the cell, at q = (0, 0, 1/2), is 20 cm⁻¹, moving the atoms mostly along b, with 48% of its kinetic energy on Te (37% on Te2 and 12% on Te1), 33% on Cu (28% on Cu2) and 19% on Ba. Under 40 cm⁻¹ the fit can be off by tens of cm⁻¹, and can hide a weak instability. A mode can be low because its atoms are heavy, so these shares needn't show which atom is held most loosely.", "At 600 K its phonons are strongly damped. Heat then also shifts their frequencies, which is left out, and can change the value by a third or more.", "A separate calculation of its harmonic spectrum, by frozen waves, found no imaginary mode at its own wavevectors.", "The remaining notes are on the crystal's structure and ground state.", "Learned potentials relaxed some other structures of this formula and put them higher, and DFT didn't calculate them, so one may still be lower.", "The ground state's band edges weren't searched for again with spin–orbit coupling, so its gap with that may be too wide."]}, "run_times": {"this_property": ["Drawing of randomly displaced supercells: 2 s on 4 vCPUs (Intel Xeon).", "r²SCAN+rVV10 single point, 74 runs: from 18 s (80 atoms, 4 k-points) to 66 s (100 atoms, 6 k-points) on 16 vCPUs (AMD EPYC), summing to 42 min.", "r²SCAN DFPT permittivity and Born charges with their ground state (20 atoms, 84 k-points, 360-point k-mesh for the density and further k-points of its own for the field's response): 7.4 min on 16 vCPUs (AMD EPYC).", "phono3py and FourPhonon, phonon Boltzmann transport with three-phonon scattering and randomly sampled four-phonon processes, after a fit of force constants to given forces (20 atoms, 325 three-phonon q-points): 3.3 min on 16 vCPUs (AMD EPYC).", "Together these used 14 vCPU-hours."]}}